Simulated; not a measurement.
{"formula": "Ti5Nb5Sb6", "space_group": "Amm2", "property": "electric field gradients and quadrupole couplings", "method": {"name": "r²SCAN", "program": "dft", "known_error": "In our tests on 74 crystals, 83 quadrupole couplings of various elements lay typically 10% from the measured ones, and within 25% four times in five, though small ones can be far off."}, "notes": ["The gradients are for atoms at rest. Vzz is the tensor's principal value of largest size. A coupling is the size of eQVzz/h, for the isotope's tabulated quadrupole moment Q (Stone, IAEA, INDC(NDS)-0833, 2021). A site's number counts its element's sites in the structure's order.", "Spin–orbit coupling is left out, which can move the gradients at and beside Sb. In our tests it moved some heavy elements' by next to nothing, and Bi's in Bi₂Se₃ by over half."], "caution": "Some of these results are doubtful; see the notes after them.", "values": {"sites": {"Ti1": {"Vzz_1e21_V_per_m2": -1.34, "asymmetry": 0.13, "isotope": "49Ti", "quadrupole_coupling_size_MHz": 7.98, "highest_NQR_line_MHz": 1.71}, "Ti2": {"Vzz_1e21_V_per_m2": -3.81, "asymmetry": 0.11, "isotope": "49Ti", "quadrupole_coupling_size_MHz": 22.7, "highest_NQR_line_MHz": 4.87}, "Nb1": {"Vzz_1e21_V_per_m2": 3.0, "asymmetry": 0.84, "isotope": "93Nb", "quadrupole_coupling_size_MHz": 23.2, "highest_NQR_line_MHz": 3.64}, "Nb2": {"Vzz_1e21_V_per_m2": -3.38, "asymmetry": 0.43, "isotope": "93Nb", "quadrupole_coupling_size_MHz": 26.1, "highest_NQR_line_MHz": 4.29}, "Nb3": {"Vzz_1e21_V_per_m2": 2.51, "asymmetry": 0.73, "isotope": "93Nb", "quadrupole_coupling_size_MHz": 19.4, "highest_NQR_line_MHz": 3.1}, "Sb1": {"Vzz_1e21_V_per_m2": 15.9, "asymmetry": 0.41, "Vzz_axis": "along a", "isotope": "121Sb", "quadrupole_coupling_size_MHz": 208, "highest_NQR_line_MHz": 60.6}, "Sb2": {"Vzz_1e21_V_per_m2": -13.3, "asymmetry": 0.35, "Vzz_axis": "along b", "isotope": "121Sb", "quadrupole_coupling_size_MHz": 174, "highest_NQR_line_MHz": 51.1}, "Sb3": {"Vzz_1e21_V_per_m2": 14.4, "asymmetry": 0.47, "Vzz_axis": "along a", "isotope": "121Sb", "quadrupole_coupling_size_MHz": 189, "highest_NQR_line_MHz": 54.5}, "Sb4": {"Vzz_1e21_V_per_m2": -13.8, "asymmetry": 0.29, "Vzz_axis": "at 33° to its shortest bond (to Ti)", "isotope": "121Sb", "quadrupole_coupling_size_MHz": 181, "highest_NQR_line_MHz": 53.4}}}, "structure": {"cell": {"a": 5.393, "b": 13.974, "c": 8.115}, "sites": [["Ti", "2a", 0, 0, 0], ["Ti", "8f", 0.243, 0.1672, 0.2294], ["Nb", "2b", 0.5, 0, 0.5189], ["Nb", "4d", 0, 0.1364, 0.5913], ["Nb", "4e", 0.5, 0.0993, 0.828], ["Sb", "2a", 0, 0, 0.3493], ["Sb", "2b", 0.5, 0, 0.1339], ["Sb", "4d", 0, 0.1851, 0.9172], ["Sb", "4e", 0.5, 0.2043, 0.5244]], "relaxed_in": "r²SCAN", "starting_structure": "a calculated one from the Alexandria database"}, "ground_state": {"method": "r²SCAN", "program": "dft", "energy_above_hull_meV_per_atom": 100, "magnetic_order": "none"}, "notes_on_the_results": {"notes": ["By Löwdin's projections, Sb1's p orbital along the axis of Vzz holds 1.14 electrons, and the two across it 1.25 each on average; Sb3's p orbital along the axis of Vzz holds 1.16 electrons, and the two across it 1.25 each on average; Sb4's p orbital along the axis of Vzz holds 1.31 electrons, and the two across it 1.18 each on average. These counts move charge from anions to cations, so they compare only between sites with like neighbours, and to about 0.03 electron. In our tests an imbalance of under 0.2 electron followed the gradient poorly.", "At Ti1, Ti2, Nb1, Nb2 and Nb3, a coarser mesh of k-points may change the gradient by up to a quarter, or by 0.04 × 10²¹ V/m² where it is small.", "Where the asymmetry is near 1, Vzz's sign and axis say little."]}, "run_times": {"this_property": ["r²SCAN single point with electric field gradients, 2 runs (16 atoms): 49 s (288 k-points) and 64 s (576 k-points) on 16 vCPUs (Intel Xeon).", "r²SCAN single point (16 atoms, 288 k-points): 40 s on 16 vCPUs (Intel Xeon).", "Together these used 41 vCPU-minutes."]}}